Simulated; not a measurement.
{"molecule": "ZrCl3(dmp)", "what": "The cross section and rate for the ionisation of trichloro(3-dimethylaminopropyl)zirconium by electrons, with its polarisability, in the gas", "formula": "C5H12Cl3NZr", "ligands": {"dmp": "3-dimethylaminopropyl"}, "about": "Each species is calculated as one molecule in vacuum, in its lowest form found. Molecules are chosen to fill series, and some have never been made.", "series": ["The ions of MCl3(dmp), in the gas", "The ions of ZrCl3X, in the gas"], "method": {"structure": "The lowest form found of the neutral, a singlet, from starts that the learned potential OrbMol-v2 proposed. It was relaxed in ωB97X-D3(BJ), in PySCF.", "cross_section": "The binary-encounter-Bethe (BEB) model of Kim and Rudd (Phys. Rev. A 50, 3954), a formula with no fitted constant, on the binding and kinetic energies of Hartree–Fock orbitals from PySCF 2.15.1. Those are in def2-TZVP. The level with the largest share (99%) of the orbital that ωB97X-D3(BJ)'s ion lacks is moved to ωB97M-V's vertical ionisation energy, as is any that lies above that, and the others keep Hartree–Fock's energies, which are often too deep. The rates depend strongly on those levels, so they're rougher than the peak. It's the total over all the ions that a collision gives, but leaves out excitation followed by autoionisation. Orbitals of like energies are listed together. Atoms beyond Ne have that basis uncontracted, and SBKJC core potentials, after Huo and Kim (Chem. Phys. Lett. 319, 576). Ionisation from those cores is left out.", "on_G₀W₀'s_levels": "The same sum, on ωB97X-D3(BJ)'s orbitals in that basis, with their binding energies from PySCF's G₀W₀ (density-fitted, by analytic continuation), and with no level moved. Each estimates a band of the photoelectron spectrum, without spin–orbit coupling, though beyond about 20 eV a real band often breaks up into satellites. Levels that DFT puts deeper than 40 eV only keep DFT's energies, and are marked so. A level's make-up is Löwdin's, in the free atoms' orbitals.", "dipole_and_polarisability": "ωB97M-V without its VV10 term, in PySCF, with all electrons in x2c-TZVPPall and diffuse functions. The polarisability is the electronic part alone, from the dipole in small static fields."}, "checks_against_measurements": ["On 1 measured peak cross section of a transition metal's compound, BEB on Hartree–Fock's levels is off by 0.30 Å² (2.0%), but that is too few to judge. BEB on G₀W₀'s levels is off by 9.7%.", "The rates, and the cross sections away from the peak, aren't checked.", "On 23 measured first photoelectron bands of transition metals' compounds (mostly closed shells), G₀W₀ is off by a mean of 0.25 eV (2.6%) and at most 0.7 eV, which passes the limit of 5% that was set beforehand. Their deeper levels aren't checked.", "On 16 measured polarisabilities (of hydrides, halides, three metallocenes and OsO4), ωB97M-V is off by a mean of 0.31 Å³ (3.6%), which passes the limit of 6% that was set beforehand, as do its trends. It had no case like this one, so this counts as unchecked."], "vertical_ionisation_energy_eV": {"ωB97M-V": 9.18, "PBE0-D3(BJ)": 8.95, "r²SCAN-D4": 8.79, "B2GP-PLYP-D3(BJ)": 9.08}, "Hartree–Fock_orbitals_[binding_eV,kinetic_eV,electrons]": [[10.4, 33.5, 2, "moved to the ionisation energy"], [11.8, 25.9, 4], [12.2, 33.9, 2], [12.3, 24.0, 2], [12.7, 23.6, 4], [13.0, 22.4, 2], [13.3, 27.9, 4], [13.7, 28.2, 4], [14.0, 28.7, 2], [14.5, 36.8, 2], [14.8, 32.6, 2], [15.2, 29.8, 2], [16.1, 27.9, 4], [17.1, 26.5, 2], [17.8, 32.6, 2], [18.8, 28.9, 2], [19.2, 27.0, 2], [21.7, 35.1, 2], [23.7, 37.4, 2], [25.8, 37.2, 2], [27.0, 36.5, 2], [28.5, 16.1, 4], [28.9, 15.7, 2], [29.1, 36.1, 2], [34.9, 46.0, 2], [42.8, 40.5, 6], [70.2, 27.8, 2], [306.4, 435.9, 10], [425.3, 601.9, 2]], "BEB_cross_section_Å²": {"10 eV": 0.128, "12 eV": 0.499, "15 eV": 3.07, "20 eV": 9.24, "30 eV": 18.1, "50 eV": 25.7, "70 eV": 27.3, "100 eV": 26.6, "200 eV": 21.1, "500 eV": 12.3, "1000 eV": 7.46}, "its_peak": {"eV": 75, "Å²": 27.4}, "BEB_rate_coefficient_for_Maxwellian_electrons_m³_per_s": {"kT = 2 eV": {"value": 4.8e-16, "with_the_methods'_highest_and_lowest_ionisation_energies": [4.8e-16, 5.4e-16]}, "kT = 3 eV": {"value": 4.4e-15, "with_the_methods'_highest_and_lowest_ionisation_energies": [4.4e-15, 4.7e-15]}, "kT = 5 eV": {"value": 3.2e-14, "with_the_methods'_highest_and_lowest_ionisation_energies": [3.2e-14, 3.3e-14]}, "kT = 10 eV": {"value": 1.8e-13, "with_the_methods'_highest_and_lowest_ionisation_energies": [1.8e-13, 1.8e-13]}}, "on_G₀W₀'s_levels": {"G₀W₀_levels_[binding_eV,kinetic_eV,electrons,make-up]": [[9.4, 34.5, 2, "59% C 2p"], [10.8, 29.1, 4, "74% Cl 3p"], [11.2, 30.8, 2, "63% Cl 3p"], [11.4, 24.3, 2, "89% Cl 3p"], [11.8, 24.0, 4, "80% Cl 3p"], [12.0, 22.9, 2, "80% Cl 3p"], [12.3, 27.9, 4, "55% Cl 3p"], [12.6, 28.3, 4, "52% Cl 3p, 22% C 2p"], [12.9, 29.3, 2, "41% C 2p, 38% Cl 3p"], [13.4, 37.4, 2, "54% C 2p, 20% H 1s"], [13.8, 32.9, 2, "51% C 2p, 29% H 1s"], [14.2, 30.4, 2, "58% C 2p, 37% H 1s"], [15.0, 28.5, 4, "61% C 2p, 32% H 1s"], [15.8, 27.0, 2, "61% C 2p, 29% H 1s"], [16.4, 33.7, 2, "50% C 2p, 22% N 2p"], [17.4, 28.3, 4, "52% C 2p, 22% H 1s"], [19.4, 35.9, 2, "32% H 1s, 28% C 2p"], [20.9, 38.2, 2, "30% C 2s, 30% H 1s"], [22.6, 38.3, 2, "47% C 2s, 26% H 1s"], [23.7, 16.2, 4, "90% Cl 3s"], [23.9, 37.5, 2, "46% C 2s, 29% H 1s"], [24.1, 15.7, 2, "87% Cl 3s"], [25.1, 37.1, 2, "56% C 2s, 20% H 1s"], [29.8, 46.7, 2, "42% N 2s, 26% C 2s"], [37.6, 40.4, 6, "97% Zr 4p"], [61.8, 27.9, 2, "97% Zr 4s", "DFT's"], [280.4, 435.5, 10, "99% C 1s", "DFT's"], [394.1, 601.4, 2, "100% N 1s", "DFT's"]], "BEB_cross_section_Å²": {"10 eV": 0.0931, "12 eV": 0.857, "15 eV": 4.77, "20 eV": 12.0, "30 eV": 22.1, "50 eV": 30.1, "70 eV": 31.5, "100 eV": 30.4, "200 eV": 23.7, "500 eV": 13.7, "1000 eV": 8.28}, "its_peak": {"eV": 71, "Å²": 31.5}, "BEB_rate_coefficient_for_Maxwellian_electrons_m³_per_s": {"kT = 2 eV": 7e-16, "kT = 3 eV": 6.2e-15, "kT = 5 eV": 4.2e-14, "kT = 10 eV": 2.2e-13}, "agreement": "Its first level, at 9.36 eV, is 2% above ωB97M-V's vertical ionisation energy. Its peak is 15% above that on Hartree–Fock's levels, and its rate at kT = 3 eV is 40% above theirs."}, "in_ωB97M-V": {"dipole_moment_D": 6.27, "mean_polarisability_Å³": 22.4}, "atoms_in_ωB97X-D3(BJ)_Å": "Zr 0.000 0.000 0.000; Cl 2.141 0.384 -0.909; Cl -1.451 1.853 0.331; Cl 0.436 -0.528 2.257; C -0.563 -2.109 -0.408; C -0.912 -2.453 -1.862; C -0.467 -1.324 -2.786; N -0.912 -0.019 -2.233; C -2.389 0.034 -2.187; C -0.424 1.089 -3.076; H 0.413 -2.556 -0.125; H -1.285 -2.520 0.316; H -0.437 -3.389 -2.199; H -1.995 -2.615 -1.971; H 0.632 -1.290 -2.845; H -0.855 -1.441 -3.816; H -2.777 -0.634 -1.406; H -2.709 1.054 -1.951; H -2.810 -0.270 -3.162; H 0.665 1.017 -3.185; H -0.893 1.052 -4.075; H -0.672 2.047 -2.597", "run_times": ["ωB97X-D3(BJ) relaxations of a neutral species, with its vibrations, and its single points in four functionals and with spin–orbit coupling, and its ions at that structure, its Hartree–Fock orbitals and its dipole in small fields, in PySCF (22 atoms): 1,520 s on 16 vCPUs (Intel Xeon).", "ωB97X-D3(BJ) single points of a neutral and its cation, with the neutral's Hartree–Fock orbitals and G0W0 levels, in PySCF (22 atoms): 345 s on 16 vCPUs (AMD EPYC)."]}